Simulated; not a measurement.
{"material": "amorphous SiO₂/largely crystalline HfO₂ with an oxide layer of 75% Ti and 25% In", "family": "dipole layers between amorphous silica and largely crystalline hafnia", "design": {"dopant": "In", "codopant": "Ti", "share": 75}, "added_cations_1e14_per_cm2": {"In": 1.81, "Ti": 5.44}, "method": "Learned potentials made this structure. NEP89 quenched the two films, and PET-MAD relaxed them, and then, with every mass set to 25 u, melted the middle of the stack at 5000 K, held it at 3200 K for 4.5 ps, cooled it to 1400 K in 9 ps and then to 100 K, and relaxed it. r²SCAN at 500 eV (PAW, Γ point, dipole correction) then relaxed it for up to 12 steps, towards 0.12 eV/Å. Atoms tagged 0 stayed where the potentials put them, and those tagged 2 moved as one body. The undoped stacks' and crystalline oxides' values were calculated beforehand in the DFT code, with the same PAW files. A threshold shift is the vacuum step of a blank, which is the same stack with a layer of HfO₂, less this stack's.", "check_against_measurements": "This method missed its check: for six elements, differences between mean shifts were 0.32 V off, where 0.25 was allowed and predicting no change gives 0.44. That supports a large change's direction, and not its size. The other quantities are unchecked. No measured shift was compared for In. Measured with Ti alone, in other stacks: about +0.25 V for 1 nm of its oxide (Maeng et al., Applied Physics Letters 96, 082905, 2010).", "limits": "There is no silicon channel, gate metal or fixed charge, and the layer was put at the interface by hand. The potentials have no explicit long-range electrostatics. PET-MAD's energies favour large dipoles more than r²SCAN's do, so it probably exaggerates differences between layers. The slab's free faces can set its gap. The melt's height is fixed by an assumed volume for each oxide, which the added thickness mostly repeats.", "note": "This is one small glass. Its step scatters from glass to glass by 0.6 to 1.2 V, depending on the layer, so only the mean of many is a prediction. A state's shares are as the DFT code divides it among the atoms, and another division would give other shares.", "zero_of_the_shifts": "The blank only adds HfO₂ to HfO₂, which should shift nothing, yet its vacuum step lies 0.26 ± 0.05 V from that of the stack with no layer, for an unknown cause. So the zero of these shifts is unsure by about that much, and those from the blank were mostly more negative than the measured ones. This layer's mean shift is negative from the blank and positive from the stack with no layer, so the calculation doesn't show which way it moves a threshold.", "threshold_shift_of_all_cells_V": {"mean": -0.133, "standard_error": 0.06, "cells": 127, "mean_from_the_stack_with_no_layer": 0.128}, "r2SCAN": {"vacuum_step_hafnia_less_silica_eV": -0.264, "slab_gap_eV": 2.537, "highest_filled_state_shares": {"O": 0.96, "Si": 0.0, "Hf": 0.04, "In": 0.0, "Ti": 0.0}, "lowest_empty_state_shares": {"O": 0.25, "Si": 0.01, "Hf": 0.01, "In": 0.1, "Ti": 0.63}, "threshold_shift_V": -1.432, "largest_force_left_eV_per_angstrom": 0.084, "dopants": {"In": {"effective_coordination_number": 4.34, "oxygen_bond_angstrom": 2.103, "share_of_its_oxygens_on_Si": 0.5, "share_of_its_oxygens_on_Hf": 0.25}, "Ti": {"effective_coordination_number": 4.13, "oxygen_bond_angstrom": 1.866, "share_of_its_oxygens_on_Si": 0.42, "share_of_its_oxygens_on_Hf": 0.5}}, "Si_O_Si_bridges": 42, "oxygens_on_one_Si": 12, "O_O_bonds": 0}, "structure_from_the_learned_potentials": {"cell_angstrom": [10.5, 10.5, 29.0], "elements": "O O O O O Si Si O O O O O O O Si O O Si O O O Si Si Si Si O O Si O O O Si O Si O O O O O O O Si O O O Si O Si O O Si Si O O Si O Si O O Si Si O O O Si O Si O O Si O Si O O O O Hf Hf O Hf Hf O O O O O O O O Hf O O Hf Hf O Hf O Hf Hf O O O Hf O Hf Hf O Hf O Hf O O O O Hf O Hf Hf O Hf O Hf O Hf O O O O O O O O O O O O O O O Hf Hf Hf O O O In Ti O O O Ti O Ti O O O Ti O Ti O O Ti O O O O In", "tags": "00010000110000011110000101110100111110010010011010111110110100111001111021121221221111122221212221111121122211212212122211121112221211222121211211111111111111111111111", "positions_angstrom": [[8.595, 2.858, 5.256], [7.49, 2.323, 7.567], [4.572, 2.184, 7.851], [5.316, 3.613, 9.905], [8.938, 7.068, 8.508], [7.246, 3.088, 6.158], [4.482, 1.883, 6.262], [7.182, 4.684, 6.44], [5.39, 2.015, 12.747], [3.072, 10.162, 10.457], [0.291, 10.341, 7.921], [3.583, 8.041, 5.804], [9.866, 8.601, 6.215], [5.073, 6.066, 6.369], [10.054, 2.414, 5.859], [10.271, 4.154, 11.644], [3.099, 7.584, 12.404], [4.676, 2.18, 9.471], [4.02, 4.096, 12.256], [5.875, 2.416, 5.578], [7.478, 7.368, 6.406], [3.532, 6.531, 6.408], [8.811, 2.454, 8.489], [5.662, 7.537, 11.194], [6.568, 6.095, 6.943], [8.969, 3.791, 9.371], [2.811, 1.077, 12.656], [4.674, 3.247, 13.496], [2.935, 6.519, 7.929], [3.211, 5.153, 10.141], [10.207, 0.818, 5.521], [3.209, 9.513, 6.392], [8.348, 10.121, 18.557], [0.039, 10.163, 11.562], [0.856, 0.974, 10.97], [3.168, 2.162, 10.14], [8.985, 1.143, 9.383], [2.65, 5.409, 5.595], [6.499, 6.269, 8.564], [5.591, 1.064, 10.237], [4.184, 0.282, 6.017], [2.167, 3.931, 6.136], [0.755, 5.37, 9.413], [8.343, 9.506, 8.033], [10.048, 2.59, 7.469], [7.766, 6.731, 9.576], [4.702, 9.389, 14.666], [9.527, 10.202, 8.931], [8.785, 5.921, 10.638], [0.786, 3.398, 5.432], [4.573, 4.682, 10.85], [2.511, 1.014, 11.088], [9.838, 9.422, 10.301], [2.017, 7.892, 10.032], [1.707, 7.725, 11.623], [2.064, 4.099, 7.77], [3.262, 8.856, 9.557], [3.52, 2.806, 14.541], [1.741, 9.798, 5.797], [9.953, 4.794, 10.182], [8.673, 8.107, 7.239], [3.147, 9.31, 7.994], [0.808, 6.446, 11.985], [4.642, 8.206, 10.109], [6.171, 9.925, 14.084], [3.262, 2.797, 5.731], [2.335, 5.307, 8.841], [7.138, 7.844, 10.559], [7.714, 1.971, 11.555], [6.345, 1.209, 11.708], [9.641, 0.21, 12.773], [0.245, 10.005, 6.331], [3.847, 2.821, 23.677], [5.078, 2.983, 19.953], [2.99, 7.629, 15.429], [1.405, 2.82, 23.738], [9.312, 1.093, 19.606], [2.554, 4.57, 23.312], [9.055, 8.069, 21.723], [10.213, 6.349, 16.353], [10.466, 6.319, 22.213], [9.095, 9.825, 23.673], [7.41, 3.116, 16.581], [5.386, 6.572, 15.239], [6.37, 10.256, 12.501], [4.031, 7.02, 17.628], [0.276, 8.078, 15.3], [9.095, 2.824, 23.676], [6.653, 2.822, 23.73], [2.554, 1.069, 23.311], [6.334, 1.072, 21.912], [0.939, 2.864, 13.513], [7.8, 4.571, 23.304], [3.917, 4.493, 19.634], [1.405, 9.818, 23.736], [10.468, 2.821, 22.207], [9.057, 1.078, 21.72], [4.029, 8.817, 16.639], [6.316, 2.905, 18.237], [8.184, 6.536, 16.018], [1.014, 9.066, 12.23], [10.285, 2.972, 20.022], [2.554, 8.068, 23.313], [6.632, 0.741, 14.997], [0.833, 0.155, 16.684], [5.216, 6.322, 22.203], [6.33, 4.572, 21.913], [7.801, 8.071, 23.305], [5.992, 8.665, 17.285], [0.919, 3.342, 17.674], [3.807, 1.072, 21.726], [7.25, 8.885, 14.774], [6.654, 6.322, 23.729], [3.847, 9.824, 23.683], [9.314, 8.14, 19.501], [3.806, 8.076, 21.726], [6.092, 6.637, 18.385], [7.804, 1.072, 23.303], [1.082, 1.071, 21.922], [10.47, 9.819, 22.206], [9.954, 6.256, 20.086], [8.96, 4.525, 19.586], [5.014, 6.198, 19.995], [5.216, 2.821, 22.204], [1.088, 0.052, 14.668], [10.18, 7.7, 17.786], [7.175, 4.936, 18.678], [1.08, 4.572, 21.926], [1.407, 6.319, 23.744], [3.85, 6.322, 23.68], [7.447, 7.606, 19.306], [6.655, 9.822, 23.731], [4.704, 4.485, 17.637], [10.309, 9.842, 20.125], [9.052, 4.578, 21.721], [3.803, 4.576, 21.723], [9.095, 6.321, 23.685], [2.224, 3.814, 18.982], [1.082, 8.066, 21.924], [7.291, 10.151, 16.884], [5.216, 9.822, 22.208], [3.569, 5.598, 16.237], [6.084, 1.016, 17.644], [6.332, 8.073, 21.914], [9.203, 7.973, 13.224], [9.499, 2.365, 12.469], [9.348, 6.285, 12.798], [5.638, 7.76, 12.811], [10.28, 5.614, 14.291], [9.326, 10.208, 15.95], [7.107, 6.936, 14.648], [5.547, 5.913, 11.085], [4.058, 7.362, 13.911], [7.871, 2.544, 19.416], [7.682, 5.826, 13.331], [0.019, 1.445, 18.01], [7.13, 2.653, 14.929], [9.888, 4.642, 17.725], [2.047, 1.697, 14.25], [1.608, 2.014, 16.209], [8.688, 2.868, 14.243], [9.982, 9.35, 14.408], [2.536, 9.873, 17.315], [1.64, 5.091, 16.505], [5.831, 3.903, 14.394], [3.259, 5.57, 14.16], [1.488, 4.869, 13.302]]}, "structure_after_r2SCAN": {"cell_angstrom": [10.5, 10.5, 29.0], "elements": "O O O O O Si Si O O O O O O O Si O O Si O O O Si Si Si Si O O Si O O O Si O Si O O O O O O O Si O O O Si O Si O O Si Si O O Si O Si O O Si Si O O O Si O Si O O Si O Si O O O O Hf Hf O Hf Hf O O O O O O O O Hf O O Hf Hf O Hf O Hf Hf O O O Hf O Hf Hf O Hf O Hf O O O O Hf O Hf Hf O Hf O Hf O Hf O O O O O O O O O O O O O O O Hf Hf Hf O O O In Ti O O O Ti O Ti O O O Ti O Ti O O Ti O O O O In", "tags": "00010000110000011110000101110100111110010010011010111110110100111001111021121221221111122221212221111121122211212212122211121112221211222121211211111111111111111111111", "positions_angstrom": [[8.595, 2.858, 5.256], [7.49, 2.323, 7.567], [4.572, 2.184, 7.851], [5.314, 3.675, 9.905], [8.938, 7.068, 8.508], [7.246, 3.088, 6.158], [4.482, 1.883, 6.262], [7.182, 4.684, 6.44], [5.218, 2.032, 12.476], [3.179, 10.192, 10.495], [0.291, 10.341, 7.921], [3.583, 8.041, 5.804], [9.866, 8.601, 6.215], [5.073, 6.066, 6.369], [10.054, 2.414, 5.859], [10.222, 4.219, 11.649], [3.198, 7.705, 12.412], [4.732, 2.214, 9.465], [3.961, 4.202, 12.257], [5.875, 2.416, 5.578], [7.478, 7.368, 6.406], [3.532, 6.531, 6.408], [8.811, 2.454, 8.489], [5.703, 7.597, 11.151], [6.568, 6.095, 6.943], [8.964, 3.814, 9.337], [2.747, 1.123, 12.676], [4.726, 3.261, 13.374], [2.935, 6.519, 7.929], [3.224, 5.211, 10.128], [10.207, 0.818, 5.521], [3.209, 9.513, 6.392], [8.408, 10.567, 18.652], [0.071, 10.206, 11.544], [0.906, 0.976, 10.901], [3.235, 2.169, 10.149], [8.977, 1.146, 9.389], [2.65, 5.409, 5.595], [6.499, 6.269, 8.564], [5.761, 1.132, 10.127], [4.184, 0.282, 6.017], [2.167, 3.931, 6.136], [0.754, 5.38, 9.42], [8.343, 9.506, 8.033], [10.048, 2.59, 7.469], [7.771, 6.733, 9.571], [4.883, 9.63, 14.609], [9.527, 10.202, 8.931], [8.778, 5.946, 10.635], [0.786, 3.398, 5.432], [4.572, 4.748, 10.851], [2.552, 1.037, 11.096], [9.847, 9.44, 10.307], [2.049, 7.953, 10.054], [1.784, 7.796, 11.656], [2.064, 4.099, 7.77], [3.294, 8.898, 9.563], [3.675, 2.858, 14.524], [1.741, 9.798, 5.797], [9.933, 4.811, 10.179], [8.673, 8.107, 7.239], [3.147, 9.31, 7.994], [0.925, 6.488, 12.03], [4.687, 8.228, 10.046], [6.339, 10.224, 14.094], [3.262, 2.797, 5.731], [2.335, 5.307, 8.841], [7.168, 7.893, 10.502], [7.727, 2.221, 11.624], [6.416, 1.342, 11.642], [9.65, 0.287, 12.732], [0.245, 10.005, 6.331], [3.984, 3.303, 23.678], [5.229, 3.48, 19.957], [3.136, 7.913, 15.38], [1.543, 3.302, 23.738], [9.422, 1.547, 19.627], [2.692, 5.052, 23.313], [9.192, 8.552, 21.724], [10.366, 6.695, 16.399], [10.604, 6.801, 22.214], [9.233, 10.307, 23.674], [7.366, 3.805, 16.491], [5.597, 6.896, 15.224], [6.555, 10.445, 12.5], [4.133, 7.448, 17.63], [0.305, 8.391, 15.232], [9.232, 3.306, 23.677], [6.791, 3.304, 23.731], [2.691, 1.552, 23.312], [6.472, 1.554, 21.913], [1.084, 3.114, 13.467], [7.938, 5.053, 23.305], [4.025, 4.948, 19.664], [1.542, 10.3, 23.737], [10.605, 3.304, 22.208], [9.195, 1.56, 21.72], [4.106, 9.182, 16.576], [6.462, 3.438, 18.239], [8.354, 6.905, 16.014], [1.027, 9.111, 12.232], [10.446, 3.43, 19.992], [2.691, 8.55, 23.314], [6.691, 1.073, 14.99], [0.857, 0.517, 16.673], [5.353, 6.804, 22.204], [6.468, 5.054, 21.914], [7.939, 8.553, 23.306], [6.04, 9.124, 17.299], [1.026, 3.69, 17.702], [3.944, 1.554, 21.726], [7.482, 9.235, 14.755], [6.792, 6.804, 23.73], [3.985, 10.306, 23.684], [9.468, 8.596, 19.502], [3.943, 8.558, 21.727], [6.205, 7.085, 18.391], [7.941, 1.554, 23.304], [1.22, 1.553, 21.922], [10.607, 10.301, 22.207], [10.115, 6.724, 20.084], [9.112, 4.99, 19.603], [5.147, 6.661, 19.997], [5.354, 3.304, 22.205], [0.966, 0.382, 14.672], [10.358, 8.112, 17.78], [7.331, 5.421, 18.707], [1.218, 5.054, 21.927], [1.544, 6.801, 23.745], [3.987, 6.804, 23.681], [7.608, 8.063, 19.233], [6.792, 10.304, 23.732], [4.86, 4.954, 17.675], [10.455, 10.308, 20.112], [9.189, 5.06, 21.722], [3.94, 5.058, 21.724], [9.233, 6.803, 23.685], [2.408, 4.158, 18.929], [1.22, 8.548, 21.925], [7.377, 10.557, 16.973], [5.353, 10.305, 22.208], [3.692, 5.983, 16.289], [6.298, 1.555, 17.603], [6.469, 8.555, 21.915], [9.104, 7.988, 13.325], [9.548, 2.469, 12.541], [9.455, 6.313, 12.869], [5.776, 7.908, 12.746], [10.455, 5.806, 14.368], [9.348, 10.493, 16.069], [7.351, 7.209, 14.582], [5.558, 5.971, 11.108], [4.249, 7.58, 13.901], [8.029, 3.037, 19.386], [7.854, 5.809, 13.494], [0.088, 1.836, 18.001], [7.268, 2.963, 14.969], [10.028, 5.045, 17.737], [2.089, 1.893, 14.248], [1.654, 2.356, 16.186], [8.914, 2.901, 14.406], [9.812, 9.588, 14.477], [2.604, 10.246, 17.177], [1.771, 5.471, 16.518], [6.014, 3.934, 14.028], [3.513, 5.772, 14.234], [1.724, 5.081, 13.436]]}, "run_times": ["melt and quench of 2 cells with the learned potential PET-MAD, 64 runs (167 atoms): 2,274 to 6,223 s each on 4 vCPUs (AMD EPYC, Intel Xeon).", "r²SCAN relaxation, 128 runs (167 atoms): 106 to 886 s each on 16 vCPUs (AMD EPYC, Intel Xeon).", "HSE06 single point, 4 runs (167 atoms): 436 to 831 s each on 16 vCPUs (AMD EPYC, Intel Xeon)."]}